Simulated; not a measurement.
{"formula": "Ba2Rh2Ga", "space_group": "R-3m", "property": "optical response and colour of a metal", "method": {"name": "r²SCAN+rVV10", "program": "dft", "known_error": "In our tests on 21 metals, its reflectance near 633 nm missed the measured one by 4 percentage points in the median, but by 19 to 28 in copper, TiN and AuAl₂, and in an earlier test by 38 in VN."}, "notes": ["The spectrum is that of independent particles, without local fields or spin–orbit coupling. The free electrons' damping isn't calculated, but taken as 0.1 eV. The transitions between bands are smeared by 0.1 eV, and their lifetimes, which would smooth peaks and dips, are left out.", "Local fields would change ε most for light polarised perpendicular to its layers."], "caution": "Some of these results are doubtful; see the notes after them.", "values": {"unscreened_plasma_energy_of_free_electrons_eV": null, "reflectance_percent": null, "colour_CIELAB": null}, "structure": {"cell": {"a": 4.359, "c": 28.316}, "sites": [["Ba", "6c", 0, 0, 0.4223], ["Rh", "6c", 0, 0, 0.3143], ["Ga", "3a", 0, 0, 0]], "relaxed_in": "r²SCAN+rVV10", "starting_structure": "a calculated one from the Alexandria database"}, "ground_state": {"method": "r²SCAN+rVV10", "program": "dft", "energy_above_hull_meV_per_atom": 16, "magnetic_order": "ferromagnetic", "kind_of_order_is_decided_in_this_method": false}, "notes_on_the_results": {"notes": ["The DFT code's run for the spectrum lost most of the crystal's weak moments, so these figures aren't those of its magnetic state. They aren't given as values.", "The free electrons' plasma energy is 2.86 eV (2.9 across c and 2.7 along c). The mean ε₁ first rises through zero at 0.35 eV, but with an ε₂ of 44 that is too damped to count as a plasmon. The lowest zero that is sharp, or has little loss, is the plasmon at 9.65 eV. By axis, the lowest plasmons are: 6.57 eV (a zero at 0.31 eV is too damped) across c and none under 8 eV (a zero at 0.57 eV is too damped) along c.", "The transitions between bands give a mean ε₂ of 48 at 0.5 eV, 26 at 1 eV, 8.0 at 2 eV, 10 at 3 eV and 3.0 at 5 eV. Up to 8 eV, it has local peaks of 54 at 0.6 eV, 11 at 2.8 eV and 2.9 at 7.3 eV. It is already over 1 at 0.3 eV, the lowest energy that is looked at, so no onset is given. A clear window, in which it stays under 1 just above the plasmon, is looked for only where the plasmon lies under 5 eV.", "At 633 nm (1.96 eV) the mean ε is −0.68 + 8.4i, so that −ε₁/ε₂ is 0.08, and a flat surface reflects 42%, as a mean over polarisations. By axis, ε is −3.0 + 9.8i across c and 4.0 + 5.6i along c. By axis it reflects 50% across c and 26% along c, a contrast of 24 points.", "It reflects 46% at 450 nm, 39% at 550 nm and 44% at 650 nm, with a dip to 37% at 574 nm. In daylight that is a lightness L* of 69, with a* = 2 (red is positive and green negative) and b* = −7 (yellow is positive and blue negative), for a chroma of 7.", "An opaque piece absorbs 49% of sunlight (AM1.5G), and a free film 10 nm thick, with its ε averaged over directions, would pass 43% of daylight.", "A sphere of it in water, far smaller than the wavelength, has a cross-section for absorption, in μm² for each μm³, of 20 from 400 to 700 nm and 8.3 from 700 to 1350 nm, as means over photon energy. Between 0.5 and 5 eV its most prominent peak is at 2.00 eV, where it is 19 and ε is −2.3 + 9.6i for the polarisation that absorbs most. By 5 eV it has risen further, to 127. The sphere's plasmon needs ε₁ near −3.5 and a small ε₂.", "From 800 to 2500 nm the transitions between bands give a mean ε₂ of 31. Within that range their ε₂ is 48 at 0.5 eV, 47 at 0.75 eV, 26 at 1 eV, 21 at 1.25 eV and 14 at 1.5 eV.", "From 2.29 eV to 3.84 eV, ε₁ is negative for one polarisation and positive for another, and that is the widest of several such stretches. But to count as hyperbolic it has to be larger in size than ε₂ in both, and no such range is 0.05 eV wide. Within that stretch it comes nearest at 3.36 eV, where ε is −3.5 + 6.0i across c and 4.6 + 9.8i along c.", "The remaining notes are on the crystal's structure and ground state.", "The magnetic order is undecided, since a rougher run with opposed spins, which are slight within the atomic spheres, ended near or below parallel spins and wasn't followed up. DFT often gives a metal weak moments that the real one lacks, so this one's may not be real."]}, "run_times": {"this_property": ["r²SCAN+rVV10 single point with independent-particle optics (5 atoms, 722 k-points, 63 empty bands, spin-polarised): 17 min on 16 vCPUs (AMD EPYC)."]}}